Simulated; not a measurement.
{"formula": "Ca2Ni3RhGe4", "space_group": "P-4m2", "property": "plasma frequency and Fermi velocity", "method": {"name": "r²SCAN", "program": "The DFT code and BoltzTraP2 26.3.1", "known_error": "In our tests on 28 metals, its plasma frequencies missed the measured ones by 13% in the median and were mostly too high, most of all in the magnets Fe and FeSn, at 1.7 and 2.6 times the measured."}, "notes": ["BoltzTraP2 interpolated the bands from 315 irreducible k-points. The sums over the Fermi surface are at 300 K, without spin–orbit coupling. The plasma frequency is Drude's, unscreened. All electrons are taken to have one mean free path λ, which isn't calculated. Correlations that make electrons heavier are left out."], "structure": {"cell": {"a": 4.039, "c": 10.031}, "sites": [["Ca", "2g", 0, 0.5, 0.2568], ["Ni", "1a", 0, 0, 0], ["Ni", "2g", 0, 0.5, 0.627], ["Rh", "1b", 0.5, 0.5, 0], ["Ge", "1c", 0.5, 0.5, 0.5], ["Ge", "1d", 0, 0, 0.5], ["Ge", "2g", 0, 0.5, 0.8637]], "relaxed_in": "r²SCAN", "starting_structure": "a calculated one from the Alexandria database"}, "values": {"plasma_frequency_eV": 4.28, "rms_fermi_velocity_1e5_m_per_s": 5.23, "resistivity_times_mean_free_path_1e-16_ohm_m2": 14.7, "lowest_plasma_frequency_eV": 2.77, "highest_plasma_frequency_eV": 4.86, "resistivity_times_mean_free_path_along_best_axis_1e-16_ohm_m2": 11.3, "resistivity_times_mean_free_path_along_worst_axis_1e-16_ohm_m2": 38.3}, "ground_state": {"method": "r²SCAN", "program": "dft", "energy_above_hull_meV_per_atom": 28, "magnetic_order": "none"}, "notes_on_the_results": {"notes": ["The plasma frequency is 4.86 eV in the ab plane and 2.77 along c, with a root mean square of 4.28. On their own k-mesh, these sums have 0.42 states per eV and atom at the Fermi level.", "The resistivity times λ is 11.3 × 10⁻¹⁶ Ω m² in the ab plane and 38.3 along c, with a harmonic mean of 14.7."]}, "run_times": {"this_property": ["r²SCAN single point with band energies (10 atoms, 256 k-points, bands at 56 k-points): 43 s on 4 vCPUs (Intel Xeon).", "r²SCAN single point with band energies, 4 runs (10 atoms, 256 k-points): from 17 s (bands at 135 k-points) to 29 s (bands at 320 k-points) on 16 vCPUs (AMD EPYC), summing to 94 s.", "BoltzTraP2, band interpolation and Boltzmann transport, 3 runs (10 atoms, 8 bands): from 5 s (56 irreducible k-points) to 7 s (315 irreducible k-points) on 4 vCPUs (AMD EPYC), summing to 18 s.", "Together these used 29 vCPU-minutes."]}}